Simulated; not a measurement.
{"formula": "Sr2Zn3AlSi4", "space_group": "P-4m2", "property": "relaxed structure and formation energy", "method": {"name": "r²SCAN", "program": "dft", "known_error": "On alloys and other crystals with few anions or none in our tests, it missed measured formation enthalpies by 0.05 eV per atom and volumes by 1.5% on average. Its competing phases and elements may have used any of our builds. Put on one zero, their energies agreed within 0.13 meV per atom in nine of ten, but about one magnetic run in fifty ended in another state."}, "notes": ["A learned potential took the relaxation's first steps, and DFT finished it. No distortion of lower symmetry was looked for, except any that an order of spins or orbitals brings, so the crystal may be unstable against one.", "The hull is built from a list of measured and predicted phases of these elements, in the same method. Most of those were relaxed by a learned potential and then loosely by DFT, which in a few left the potential's cell as it was.", "The states at the Fermi level are averaged over about 0.1 eV.", "A label such as Zn1 counts that element's sites, in the structure's order.", "The formation energy is relative to fcc Sr (ferromagnetic in r²SCAN, unlike the real metal; the moments lower that metal by about 8 meV per Sr atom), hcp Zn, fcc Al and diamond Si.", "Our list of phases has no other structure of this formula, so none was compared."], "structure": {"cell": {"a": 4.326, "c": 10.374}, "sites": [["Sr", "2g", 0, 0.5, 0.2567], ["Zn", "1a", 0, 0, 0], ["Zn", "2g", 0, 0.5, 0.6283], ["Al", "1b", 0.5, 0.5, 0], ["Si", "1c", 0.5, 0.5, 0.5], ["Si", "1d", 0, 0, 0.5], ["Si", "2g", 0, 0.5, 0.8665]], "relaxed_in": "r²SCAN", "before_relaxation": {"source": "a calculated one from the Alexandria database", "space_group": "P-4m2", "cell": {"a": 4.341, "c": 10.475}, "sites": [["Sr", "2g", 0, 0.5, 0.2558], ["Zn", "1a", 0, 0, 0], ["Zn", "2g", 0, 0.5, 0.6292], ["Al", "1b", 0.5, 0.5, 0], ["Si", "1c", 0.5, 0.5, 0.5], ["Si", "1d", 0, 0, 0.5], ["Si", "2g", 0, 0.5, 0.8667]]}}, "values": {"formation_energy_eV_per_atom": -0.312, "energy_above_hull_meV_per_atom": 48, "cohesive_energy_eV_per_atom": 3.34, "band_gap_eV": 0.0, "states_at_fermi_level_per_eV_per_atom": 0.16, "unenhanced_sommerfeld_coefficient_mJ_per_K2_per_mol_of_atoms": 0.37, "density_g_per_cm3": 4.37, "volume_Å3_per_atom": 19.42, "magnetic_order": "none", "dimensions_of_bonding": 3, "is_polar": false, "nearest_neighbours_Å": {"Zn–Si": 2.47, "Al–Si": 2.57, "Sr–Zn": 3.28}, "neighbours": {"Sr": "6 Zn (4 at 3.28 and 2 at 3.43 Å), 8 Si at 3.32 Å and 2 Al at 3.43 Å", "Zn1": "4 Si at 2.57 Å, 4 Al at 3.06 Å and 4 Sr at 3.43 Å", "Zn2": "5 Si (1 at 2.47 and 4 at 2.54 Å) and 4 Sr at 3.28 Å", "Al": "4 Si at 2.57 Å, 4 Zn at 3.06 Å and 4 Sr at 3.43 Å", "Si1 and Si2": "4 Zn at 2.54 Å, 4 Si at 3.06 Å and 4 Sr at 3.32 Å", "Si3": "3 Zn (1 at 2.47 and 2 at 2.57 Å), 2 Al at 2.57 Å and 4 Sr at 3.32 Å"}, "lowest_mixture_of_other_formulas": [{"formula": "SrZn2Si2", "space_group": "I4/mmm", "share_of_atoms": 0.75, "formation_energy_eV_per_atom": -0.361, "structure_is_by_analogy": true}, {"formula": "SrAl2Si2", "space_group": "P-3m1", "share_of_atoms": 0.25, "formation_energy_eV_per_atom": -0.357, "structure_is_from": "the Materials Project"}], "energy_above_that_mixture_meV_per_atom": 48}, "notes_on_the_results": {"notes": ["No lower state came from starting with parallel spins."]}, "run_times": {"relaxation_and_ground_state": ["The learned potential PET-MAD, first guess at the structure, which DFT may not use (10 atoms): 12 s on 4 vCPUs (AMD EPYC).", "r²SCAN single point, 5 runs (10 atoms): from 8 s (192 k-points, spin-polarised, light settings) to 14 s (64 k-points, spin-polarised) on 4 vCPUs (AMD EPYC), summing to 49 s.", "r²SCAN relaxation (10 atoms, 196 k-points, 6 steps): 13 s on 4 vCPUs (AMD EPYC).", "r²SCAN single point with band energies (10 atoms, 256 k-points, bands at 115 k-points): 10 s on 16 vCPUs (AMD EPYC).", "Together these used 7.6 vCPU-minutes."]}}